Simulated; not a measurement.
{"formula": "KSr2GaO4", "space_group": "Cmcm", "property": "refractive index and optical absorption", "method": {"name": "r²SCAN by independent particles, moved to HSE06's gap, without excitons, local fields, phonons or spin–orbit coupling", "program": "dft", "known_error": "In our tests on 54 crystals with direct gaps over 1.2 eV, it missed the refractive index measured below the gap by 3% on average, while Abbe numbers were about a quarter too high, and absorption near the edge was often only half the measured."}, "notes": ["The onsets share the error of HSE06's gap. In our tests on 31 oxides and halides of Zn, Cd, Ga, In, Ge, Sn or Sb, HSE06's gap was nearly always narrower than the measured one, by 0.55 eV on average.", "The remaining notes are on the crystal's structure and ground state.", "The gap in r²SCAN is typically 20 to 30% too narrow, by our tests."], "structure": {"cell": {"a": 3.469, "b": 12.678, "c": 12.322}, "sites": [["K", "4c", 0, 0.0907, 0.25], ["Sr", "8f", 0, 0.3704, 0.0357], ["Ga", "4c", 0, 0.8174, 0.25], ["O", "4a", 0, 0, 0], ["O", "4c", 0, 0.3947, 0.25], ["O", "8f", 0, 0.2552, 0.6233]], "relaxed_in": "r²SCAN", "starting_structure": "a calculated one from the Alexandria database"}, "values": {"refractive_index_at_long_wavelengths": 1.75, "electronic_permittivity": 3.07, "refractive_index_at_589_nm": 1.78, "refractive_index_at_589_nm_by_polarisation": {"along a": 1.8, "along b": 1.78, "along c": 1.77}, "birefringence_at_long_wavelengths": 0.022, "birefringence_at_589_nm": 0.025, "abbe_number": 34, "onset_of_direct_absorption_at_1_per_μm_eV": 4.17, "onset_above_band_gap_eV": 0.31, "onset_of_direct_absorption_at_10_per_μm_eV": 5.21, "direct_absorption_at_589_nm_per_μm": 0, "efficiency_of_an_ideal_solar_cell_0.5_μm_thick_by_direct_absorption_percent": 0.0}, "ground_state": {"method": "r²SCAN", "program": "dft", "energy_above_hull_meV_per_atom": 63, "magnetic_order": "none"}, "notes_on_the_results": {"notes": ["Every transition is moved up by 1.02 eV, which makes the least direct gap 3.94 eV, as in HSE06. The band gap in HSE06 is 3.86 eV, and without phonons nothing is absorbed between the two.", "The transition across r²SCAN's least direct gap, at Γ, is weak: its Kane energy 2|p|²/m is 0.51 eV, as a mean over polarisations (1.5 along a, 0.00 along b and 0.00 along c). That is summed over the 2 transitions within about 0.03 eV of the lowest. The first transition at that point whose mean Kane energy is 1 eV or more lies 0.88 eV higher.", "Some polarisation reaches 1 per μm at 3.98 eV, and at 4.31 eV all of them do, a spread of 0.33 eV. By axis, it is first reached at 3.98 eV along a, 4.19 eV along b and 4.31 eV along c.", "Up to 11 eV, the mean ε₂, smoothed by 0.1 eV, has peaks of 3.0 at 8.2 eV and 3.4 at 9.1 eV."]}, "run_times": {"this_property": ["HSE06 single point with band energies (16 atoms, 40 k-points, bands at 4 k-points): 32 s on 16 vCPUs (Intel Xeon).", "r²SCAN single point with independent-particle optics (16 atoms, 80 k-points, 40-point k-mesh for the optics, 141 bands, k·p interpolation between the k-points): 1.7 min on 4 vCPUs (Intel Xeon).", "r²SCAN single point with independent-particle optics (16 atoms, 80 k-points, 1 k-point for the optics, 48 empty bands): 36 s on 4 vCPUs (Intel Xeon).", "Together these used 18 vCPU-minutes."]}}